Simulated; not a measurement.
{"fragment": "NbCl5", "formula": "NbCl5", "covered_by": "Nb*, 26 in the cell, or 16.9 a nm²", "face": "NbSi₂(10-12)", "about": "Part of a network of reactions for the thermal atomic layer deposition of NbSi2 on itself. The slab was cut from the crystal at rev-vdW-DF2's lattice (a = 4.810, c = 6.607 Å), and is 7.6 Å thick, with its lowest 52% of atoms held and Si outermost. In rev-vdW-DF2 it had the lowest surface energy, by only 1 to 3%, of 24 endings of 6 low-index faces that aren't polar, each in its smallest cell, at chemical potentials midway between those of the film's equilibria with its two neighbouring solids. In rev-vdW-DF2's tests of this slab with Cl, CO and an adatom, a finer k-mesh than the energies' moved an energy of adsorption by up to 0.006 eV (0.5%), a wider cell (where the site was the same) by 0.01 eV (1.0%), and more held layers by 0.03 eV (2.5%), where the percentages are of those energies' mean size.", "method": "Plane-wave PAW DFT in our DFT code. rev-vdW-DF2 made the structures and vibrations, from starts that learned potentials proposed, and r²SCAN+rVV10, optB88-vdW and RPBE are single points on those structures. optB88-vdW is close kin to rev-vdW-DF2, so their agreement shows little. RPBE has no dispersion, so it binds large fragments too weakly, to the slab and to each other. A star marks what is adsorbed. Energies are electronic, with no zero-point energy unless they say so. PET-MAD ran with D3 dispersion. The slab is Nb27Si60, with its lowest 45 atoms held, in a cell of 1.53 nm² by 27.5 Å, with a dipole correction. Its k-mesh is 2×2 shifted for structures and 3×3 shifted for energies, which are extrapolated from a Gaussian smearing of 0.2 eV. Each energy had a search for lower electronic states. rev-vdW-DF2's also tested for a magnet, and the other methods have spin only where it found one. In a bond or a structure the slab's atoms are marked (s) and the layer's (l), and z is from the slab's highest atom under the layer alone. Atoms count as bonded within 1.22 times the sum of their covalent radii plus 0.1 Å, and hollows of different stacking aren't told apart. Wavenumbers are with the slab held still, so by the reduced mass the stretch of a bond to one of its atoms is too low, by up to about half where that atom is much the lighter. The layer is held still too, so the stretch of a heavy atom's bond to one of its light atoms can be several times too low. The layer serves as the surface. Its atoms stay near their places in the lowest arrangement found in which all touch the slab, and none of the slab's moves by over about 1.8 Å. Each energy is taken against that layer alone. Whatever the equation names is added to the whole layer. Whether such a layer would form, or last at a process's temperature, isn't tested here.", "the_layer_alone_in_rev-vdW-DF2": {"copies_by_their_bonds": {"Nb to 1 Si": 9, "Nb to 1 Nb and 2 Si": 4, "Nb to 2 Nb and 5 Si": 3, "Nb to 1 Nb and 3 Si": 3, "Nb to 3 Nb and 4 Si": 3, "Nb to 2 Nb and 3 Si": 2, "Nb to 1 Nb and 1 Si": 1, "Nb to 2 Nb and 4 Si": 1}, "contacts_of_bonding_length_between_copies": {"Nb–Nb": 82}, "it_rebuilds_the_face": "It moves atoms of the slab by up to about 1.8 Å."}, "known_errors": ["Against 9 binding energies of H, O and small molecules on Ru, Rh and Ir, derived from measurements, the mean absolute error was 0.33 eV (29% of the mean size) in rev-vdW-DF2, 0.49 (43%) in r²SCAN+rVV10, 0.33 (29%) in optB88-vdW and 0.29 (25%) in RPBE. In rev-vdW-DF2, all of them were too strong. RPBE's error is mostly that of NH₃ and two alkanes, which it binds too weakly or not at all. In rev-vdW-DF2, 7 differences between them of over 0.2 eV (0.61 on average) were 25% off, and 100% had the right sign. So rev-vdW-DF2 missed our pass mark (0.2 eV and 25%, with differences under 50% off and 85% right in sign). Trends between faces are barely tested. No measured case had a halogen, a precursor or a large ligand, or was on Mo or a compound.", "In all 26 whole reactions that were checked against tabulated enthalpies (of metal halides, carbonyls and RuO₄), all four methods put the way from the gaseous precursor to the film too far uphill, by a mean 1.6 to 1.9 eV a molecule (47% to 57% of the mean size). Their spread doesn't show this error, and how it's shared among the steps is unknown.", "That check is of clean faces. Among spectators only two values were checked, water's binding among O on Ru and CO's barrier to burning among O on Rh (with 0.44 of a layer, against the measured 0.5), and the mean absolute error was 0.18 eV (20% of the mean size) in rev-vdW-DF2, 0.33 (37%) in r²SCAN+rVV10, 0.18 (21%) in optB88-vdW and 0.27 (30%) in RPBE. These are too few for a pass.", "A lower arrangement may exist. A fragment that is no step's reactant has seldom had such a start.", "Of 161 random states and tops on covered faces, a search twice as long from another seed found one lower by over 0.1 eV for 29 (18%), by 1.12 eV at most, and only a higher one for 25. It found one for 1 of the 2 that had none.", "In 14 random cases with no spin in the narrower cells, VASP's r²SCAN+rVV10 gave the saddles' heights over their two ends within 0.008 eV of this program's on average (1.0% of their mean size), and 0.04 eV at worst."], "search": "The learned potential PET-MAD relaxed 112 starts, and then 96 changes to the lowest. The starts brought the free molecule down onto the layer, and as that could bond its centre to the surface, 72 more were docked. Another learned potential relaxed the lowest again, with more starts. DFT relaxed 5 of the proposed structures.", "reaction": "NbCl5(g) → NbCl5*", "its_energy_eV": {"covered": {"rev-vdW-DF2": -6.78, "r²SCAN+rVV10": -7.2, "optB88-vdW": -6.81, "RPBE": -4.76, "range": "2.44 eV, 38% of their mean size (0.42 eV without RPBE)", "signs": "agree"}}, "in_rev-vdW-DF2": {"bonded": "Nb to 6 Nb; Cl to 1 Nb; Cl to 2 Nb; Cl to 3 Nb (×2)", "bonds_to_the_slab_Å": {"Nb1–Nb(l)": [2.86, 2.9, 3.01, 3.27, 3.33, 3.46], "Cl3–Nb(l)": [2.39], "Cl4–Nb(l)": [2.56, 2.59], "Cl5–Nb(l)": [2.58, 2.64, 2.78], "Cl6–Nb(l)": [2.6, 2.63, 2.79]}, "own_bonds_Å": {"Nb1–Cl2": 2.43, "Nb1–Cl3": 2.56, "Nb1–Cl4": 2.58, "Nb1–Cl5": 2.66, "Nb1–Cl6": 2.65}, "bader_charge_e": -2.11, "bader_charges_e": {"Nb1": 1.15, "Cl2": -0.6, "Cl3": -0.61, "Cl4": -0.67, "Cl5": -0.69, "Cl6": -0.69}, "work_function_eV": {"the_layer_alone": 4.13, "with_it": 4.71}, "wavenumbers_cm-1": "50 80 84 107 121 128 134 141 154 159 189 196 221 229 240 248 294 312", "structure_Å": "Nb1 0.00 0.00 2.96; Cl2 0.02 -0.45 5.34; Cl3 2.32 0.93 3.52; Cl4 1.22 -2.26 2.76; Cl5 -2.37 -1.16 3.37; Cl6 -1.12 2.25 3.78; Nb(l) 2.50 1.09 1.15; Nb(l) -1.65 0.11 -0.08; Nb(l) -0.49 2.28 1.22; Nb(l) -2.98 1.30 2.22; Nb(l) -0.97 -2.19 1.38; Nb(l) 1.35 -1.09 0.49; Nb(l) -3.90 -1.32 1.30; Nb(l) -2.53 4.14 2.28"}, "notes": ["So that value says nothing of the layer's effect, and isn't given."], "doubts": ["Some of these results are doubtful; see the notes after them."], "notes_on_the_results": {"doubts": ["NbCl5* moves an atom of the slab or the layer by 1.52 Å, so it doesn't simply lie on the face as that was cut.", "In rev-vdW-DF2 3 of 5 starts of NbCl5* didn't stay as they were. The lowest of those moved an atom of the surface by 1.7 Å, 0.01 eV above the given state.", "On PET-MAD 101 of 112 starts of NbCl5* broke up, so it may split as it lands. Its state is only the lowest that stayed whole.", "The layer itself may not last. In rev-vdW-DF2 a structure of it in which one of the slab's atoms left its site lay 1.15 eV lower, and was set aside."]}, "run_times": ["a search for a fragment's layers with the learned potential PET-MAD (117 atoms): 2,998 s on 16 vCPUs (AMD EPYC).", "anneals by molecular dynamics, and relaxations with a learned potential, and not DFT (113 atoms): 100 s on one shared H100.", "relaxations with a learned potential, and not DFT, 2 runs (113 to 119 atoms): 2 to 29 s each on one shared H100.", "rev-vdW-DF2 relaxation of a slab in our DFT code, 10 runs (113 to 119 atoms): 135 to 664 s each on 16 vCPUs (AMD EPYC, Intel Xeon).", "rev-vdW-DF2 single point on a slab in our DFT code, with a search for lower electronic states, 6 runs (113 to 119 atoms): 47 to 1,297 s each on 16 vCPUs (AMD EPYC, Intel Xeon).", "a search for a fragment's poses with the learned potential PET-MAD (119 atoms): 1,887 s on 16 vCPUs (AMD EPYC).", "r²SCAN+rVV10 single point on a slab in our DFT code, with a search for lower electronic states, 3 runs (113 to 119 atoms): 200 to 300 s each on 16 vCPUs (AMD EPYC).", "optB88-vdW single point on a slab in our DFT code, with a search for lower electronic states, 3 runs (113 to 119 atoms): 130 to 197 s each on 16 vCPUs (Intel Xeon).", "RPBE single point on a slab in our DFT code, with a search for lower electronic states, 3 runs (113 to 119 atoms): 57 to 103 s each on 16 vCPUs (AMD EPYC, Intel Xeon).", "rev-vdW-DF2 force constants of an adsorbate by finite differences in our DFT code (119 atoms): 675 s on 16 vCPUs (AMD EPYC)."]}